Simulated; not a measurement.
{"formula": "Zr4Ru2Rh", "space_group": "R-3m", "property": "orbital make-up of the electronic states", "method": {"name": "r²SCAN, with Löwdin's projections of the states", "program": "our DFT code", "known_error": "In our tests on 61 crystals, our DFT code and VASP agreed within 0.05 eV on a centre and 1 point on a share nine times in ten, but another choice of orbitals often changes a share by 10 to 60% of itself, and typically moves a centre by 0.1 eV, or by 0.3 for an early metal's d and 0.7 for a metal's p."}, "notes": ["Our DFT code projects the states on free atoms' orbitals, made orthogonal by Löwdin's method, and our own script averages over energy, so counts and shares are approximate.", "A shell's centre is the mean energy of the middle 80% of its filled states, over all its element's atoms, and its marks are the means around their 10% and 90% points. Its count includes its share of the bonds, so a formally empty shell has one too.", "Energies are from the Fermi level, and states are counted down to −12 eV, or −17 for Zr 4d. A shell may have gaps between its marks, so its centre is a mean and needn't be a level. Weight in a distant band can pull a mark far out, and the centre too.", "Densities of states are of both spins, and are converged to about 5%, except beside narrow peaks and in dips. Those at the Fermi level are averaged over about 0.1 eV, so beside a steep edge they take in its tail.", "The rest of the states lies in shells that aren't named, such as most elements' outer s, or in no orbital, as between the atoms. Most metals' empty p shells aren't projected on, so their neighbours' counts and shares take in part of that weight."], "values": {"filled_shells": {"Zr 4d": {"electrons_per_atom": 2.9, "centre_eV": -2.44, "lower_mark_eV": -4.2, "upper_mark_eV": -0.5}, "Ru 4d": {"electrons_per_atom": 7.4, "centre_eV": -2.65, "lower_mark_eV": -3.9, "upper_mark_eV": -1.6}, "Rh 4d": {"electrons_per_atom": 8.3, "centre_eV": -3.23, "lower_mark_eV": -4.4, "upper_mark_eV": -1.7}}, "states_at_the_fermi_level_per_eV_per_atom": 0.47, "mean_states_per_eV_per_atom_in_ranges_from_the_fermi_level": {"−1.5 to 0 eV": 0.62, "−0.3 to 0 eV": 0.58, "0 to 0.3 eV": 0.42, "0 to 1.5 eV": 0.99}, "shares_at_the_fermi_level_percent": {"Zr 4d": 60, "Ru 4d": 14, "Rh 4d": 4, "the rest": 21}, "states_at_the_fermi_level_per_eV_per_atom_of_its_element": {"Zr 4d": 0.49, "Ru 4d": 0.23, "Rh 4d": 0.14}}, "structure": {"cell": {"a": 4.57, "c": 22.389}, "sites": [["Zr", "6c", 0, 0, 0.1284], ["Zr", "6c", 0, 0, 0.3787], ["Ru", "6c", 0, 0, 0.2517], ["Rh", "3a", 0, 0, 0]], "relaxed_in": "r²SCAN", "starting_structure": "a calculated one from the Alexandria database"}, "ground_state": {"method": "r²SCAN", "program": "our DFT code", "energy_above_hull_meV_per_atom": 79, "magnetic_order": "none"}, "notes_on_the_results": {"notes": ["Within 1.5 eV of the Fermi level the density of states, per eV and atom and averaged over about 0.1 eV, is highest (1.47) at +1.20 eV. Within 1.5 eV of the Fermi level it is lowest (0.37) at −0.60 eV."]}, "run_times": {"this_property": ["Our DFT code, r²SCAN single point with density of states (7 atoms, 9×9×9 k-mesh, 17×17×17 k-mesh for the density of states): 22 s on 16 vCPUs (AMD EPYC)."]}}